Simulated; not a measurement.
{"formula": "Ag2InGaSe4", "space_group": "I-4", "property": "point defect", "of": {"defect": "Ag vacancy", "site": ["Ag", "2c", 0, 0.5, 0.25]}, "method": {"name": "HSE06 supercell at one k-point, with the atoms held where r²SCAN+rVV10 left them after a search in PBEsol, and corrected for its size", "program": "VASP 6.6.1, with our DFT code for the band gap and the permittivities, and pydefect 0.10.1 for the correction"}, "notes": ["Charges from +1 to −1 were calculated, in a supercell of 48 atoms whose images lie 11.1 Å apart. There, at one mean-value k-point, away from Γ, VASP relaxed seven defect structures with PBEsol, and then, with r²SCAN+rVV10, the best at each charge that the defect held. A relaxation stops, often at its first step in the second functional, once it is predicted to gain under 4 meV more in the first or 8 meV in the second, and that gain is counted. One that runs out of steps may have up to 50 meV left. The size correction (after Kumagai and Oba) uses a static permittivity of 10.7 to 11.0 by axis. Of two sites it is on the one that is lowest at a charge of −1, by 0.02 eV in PBEsol. Its other charges were started only there, and on another site its levels may differ.", "A shallow level's depth isn't the hybrid's own, since the model takes its mass and permittivity from the study in r²SCAN.", "The remaining notes are on the crystal's structure and ground state.", "r²SCAN+rVV10 puts Cu's and Ag's filled d levels too high, so such a compound's gap is typically 0.6 to 1.1 eV too narrow, and can close."], "caution": "Some of these results are doubtful; see the notes after them.", "structure": {"cell": {"a": 6.048, "c": 11.377}, "sites": [["Ag", "2a", 0, 0, 0], ["Ag", "2c", 0, 0.5, 0.25], ["In", "2b", 0, 0, 0.5], ["Ga", "2d", 0, 0.5, 0.75], ["Se", "8g", 0.2316, 0.2643, 0.6312]], "relaxed_in": "r²SCAN+rVV10", "starting_structure": "a calculated one from the Materials Project"}, "values": {"host_band_gap_eV": 1.18, "stable_charges": [0, -1], "transition_levels": [{"charges": "0/-1", "above_valence_band_eV": 0.05, "below_conduction_band_eV": 1.13, "kind": "shallow acceptor"}]}, "ground_state": {"method": "r²SCAN+rVV10", "program": "our DFT code", "energy_above_hull_meV_per_atom": 1, "magnetic_order": "none"}, "notes_on_the_results": {"notes": ["VASP then ran HSE06 on two of the defect's structures and on the perfect cell, with the atoms held. Those are the states that were stable in r²SCAN or might become so, and the hybrid hasn't tested any other charge. The valence-band top is the perfect cell's highest level, moved by r²SCAN's step from its k-point to the true top, and the gap of 1.2 eV is HSE06's by our DFT code.", "As the Fermi level rises through the gap, the defect's charge goes from 0 to −1. (0/−1) is shallow: no deeper state of its hole was found, and a hydrogen-like model with a calculated band mass of 0.43 free-electron masses binds it by roughly 0.05 eV. No positive state was found to be stable in the gap.", "Counting from the valence-band top, the study from r²SCAN+rVV10's energies, in the same gap, has (0/−1) shallow, about 0.05 eV from the valence-band top by a hydrogen-like model.", "At a charge of −1, its 4 nearest Se (at first 2.65 Å away) move about 0.2 Å inwards.", "In HSE06 some of the charge is in a band at a charge of 0, so that state is left out.", "These further numbers aren't settled. A state at a charge of 0 isn't counted, since some of the charge is in a band. If it is counted, then by HSE06's own states, at 0 and −1, (0/−1) lies 0.03 eV inside the valence band. The energy of so spread a hole depends on the cell. At its one k-point, the perfect crystal's highest filled level lies 0.22 eV below the valence-band top, and the hole gains up to 0.10 eV by exchange with itself."], "on_the_method": {"known_error": "This sort of defect wasn't checked systematically, but donors' levels deeper than 0.1 eV were 0.3 eV from measured ones on average, and anion vacancies' 0.5 eV."}}, "run_times": {"this_property": ["Our DFT code, r²SCAN single point, 2 runs (8 atoms): 7 s (4×4×4 k-mesh) and 19 s (200 k-points) on 4 vCPUs (AMD EPYC).", "Our DFT code, r²SCAN single point with band energies, 2 runs (8 atoms, 5×5×5 k-mesh): 12 s (bands at 3 k-points) and 23 s (bands at 97 k-points) on 4 vCPUs (AMD EPYC).", "Our DFT code, HSE06 single point (8 atoms, 75 k-points): 30 s on 16 vCPUs (AMD EPYC).", "Our DFT code, r²SCAN single point with band energies (8 atoms, 5×5×5 k-mesh, bands at 4 k-points): 10 s on 4 vCPUs (AMD EPYC).", "Our DFT code, r²SCAN DFPT Γ-point phonons, permittivity and Born charges with their ground state (8 atoms, 200 k-points, further k-points of its own for the field's response): 5.1 min on 4 vCPUs (Intel Xeon 6975P-C).", "pydefect, finite-size charge corrections, 7 runs: 2 to 3 s each on 4 vCPUs, summing to 16 s.", "Its runs, timed or not, include those on the perfect crystal, and the semilocal search for the defect's structures."]}}